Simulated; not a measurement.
{"series": "Ions by the loss of CO from MMe(CO)3, in the gas", "what_changes": "the central atom, M", "about": "These values are gathered from the members' own records, and the series may have further members that aren't given here. A pair of members is compared in the methods that have both. The methods disagree on it if two put it in opposite orders, each by more than any stated margin, and it's otherwise too close to tell if one is within that margin. Signs are counted likewise. A percentage is null where the mean size is within the margin. Agreement between methods doesn't show that they're right.", "quantities": [{"quantity": "the threshold at 0 K of dissociative ionisation, in eV", "methods_and_checks": ["A threshold is the least energy that an electron has to bring for the parts at rest, with no barrier or resonance calculated, and a negative one means that the step gives out energy. Single points in PySCF, in a triple-zeta basis with diffuse functions (quadruple zeta for CCSD(T)), on ωB97X-D3(BJ) structures, with a shared spin–orbit shift and, unless the value is vertical, zero-point energy. A member may never have been made. Each ion has the lowest form that any start reached. Other isomers weren't searched for, and may lie lower. The check that follows covers only the members that are marked as within it. On 16 measured thresholds of dissociative ionisation (of halomethanes, three hydrides and three carbonyls), ωB97M-V is off by a mean of 0.25 eV (2.1%), which passes the limit of 3% that was set beforehand, as do its trends."], "members": [{"member": "e⁻ + MoMe(CO)3 → MoMe(CO)2⁺ + CO + 2 e⁻", "ωB97M-V": 8.52, "PBE0-D3(BJ)": 9.04, "r²SCAN-D4": 9.25, "B2GP-PLYP-D3(BJ)": 9.07, "CCSD(T)": 8.83}, {"member": "e⁻ + MnMe(CO)3 → MnMe(CO)2⁺ + CO + 2 e⁻", "note": "The methods disagree on the spin of MnMe(CO)3: the triplet is lower in PBE0-D3(BJ), by up to 0.04 eV. The relaxed MnMe(CO)3 is taken as the singlet in every method. ωB97M-V is 0.54 eV from CCSD(T) for this value, so the main value is unsure. Its own record has more doubts.", "ωB97M-V": 6.96, "PBE0-D3(BJ)": 7.4, "r²SCAN-D4": 8.64, "B2GP-PLYP-D3(BJ)": 8.06, "CCSD(T)": 7.5}, {"member": "e⁻ + CoMe(CO)3 → CoMe(CO)2⁺ + CO + 2 e⁻", "note": "ωB97M-V is 0.84 eV from CCSD(T) for this value, so the main value is unsure. CCSD(T) is unsure, since its triples move it by 1.10 eV for this value. Its own record has more doubts.", "ωB97M-V": 8.3, "PBE0-D3(BJ)": 8.72, "r²SCAN-D4": 9.35, "B2GP-PLYP-D3(BJ)": 9.96, "CCSD(T)": 9.14}, {"member": "e⁻ + RhMe(CO)3 → RhMe(CO)2⁺ + CO + 2 e⁻", "ωB97M-V": 9.08, "PBE0-D3(BJ)": 9.43, "r²SCAN-D4": 9.68, "B2GP-PLYP-D3(BJ)": 9.62, "CCSD(T)": 9.36}, {"member": "e⁻ + IrMe(CO)3 → IrMe(CO)2⁺ + CO + 2 e⁻", "ωB97M-V": 9.7, "PBE0-D3(BJ)": 10.1, "r²SCAN-D4": 10.28, "B2GP-PLYP-D3(BJ)": 10.19, "CCSD(T)": 9.92}], "agreement": {"margin": 0.05, "all methods": {"on_each_member's_sign": {"agree": 5, "disagree": 0}, "on_each_pair's_order": {"agree": 8, "disagree": 2}}, "PBE0-D3(BJ) against ωB97M-V": {"on_each_member's_sign": {"agree": 5, "disagree": 0}, "on_each_pair's_order": {"agree": 10, "disagree": 0}, "mean_difference": 0.426, "mean_absolute_difference_as_percent_of_the_mean_size": 5.0, "mean_absolute_difference_in_changes_between_members_as_percent_of_their_mean_size": 6.1}, "r²SCAN-D4 against ωB97M-V": {"on_each_member's_sign": {"agree": 5, "disagree": 0}, "on_each_pair's_order": {"agree": 9, "disagree": 1}, "mean_difference": 0.928, "mean_absolute_difference_as_percent_of_the_mean_size": 10.9, "mean_absolute_difference_in_changes_between_members_as_percent_of_their_mean_size": 42.3}, "B2GP-PLYP-D3(BJ) against ωB97M-V": {"on_each_member's_sign": {"agree": 5, "disagree": 0}, "on_each_pair's_order": {"agree": 8, "disagree": 2}, "mean_difference": 0.868, "mean_absolute_difference_as_percent_of_the_mean_size": 10.2, "mean_absolute_difference_in_changes_between_members_as_percent_of_their_mean_size": 46.3}, "CCSD(T) against ωB97M-V": {"on_each_member's_sign": {"agree": 5, "disagree": 0}, "on_each_pair's_order": {"agree": 9, "disagree": 1}, "mean_difference": 0.438, "mean_absolute_difference_as_percent_of_the_mean_size": 5.1, "mean_absolute_difference_in_changes_between_members_as_percent_of_their_mean_size": 24.0}}}, {"quantity": "the threshold at 0 K of dissociative attachment, with the electron on what remains, in eV", "methods_and_checks": ["A threshold is the least energy that an electron has to bring for the parts at rest, with no barrier or resonance calculated, and a negative one means that the step gives out energy. Single points in PySCF, in a triple-zeta basis with diffuse functions (quadruple zeta for CCSD(T)), on ωB97X-D3(BJ) structures, with a shared spin–orbit shift and, unless the value is vertical, zero-point energy. A member may never have been made. Each ion has the lowest form that any start reached. Other isomers weren't searched for, and may lie lower. Thresholds of attachment aren't checked against measurements."], "members": [{"member": "e⁻ + MoMe(CO)3 → MoMe(CO)2⁻ + CO", "note": "The methods disagree on the spin of MoMe(CO)2⁻: the singlet is lower in r²SCAN-D4 and B2GP-PLYP-D3(BJ), by up to 0.19 eV. The relaxed MoMe(CO)2⁻ is taken as the triplet in every method.", "ωB97M-V": 0.02, "PBE0-D3(BJ)": 0.26, "r²SCAN-D4": 0.42, "B2GP-PLYP-D3(BJ)": 0.11, "CCSD(T)": -0.13}, {"member": "e⁻ + MnMe(CO)3 → MnMe(CO)2⁻ + CO", "note": "The methods disagree on the spin of MnMe(CO)3: the triplet is lower in PBE0-D3(BJ), by up to 0.04 eV. The relaxed MnMe(CO)3 is taken as the singlet in every method. ωB97M-V is 0.54 eV from CCSD(T) for this value, so the main value is unsure. Its own record has more doubts.", "ωB97M-V": -0.62, "PBE0-D3(BJ)": -0.6, "r²SCAN-D4": 0.05, "B2GP-PLYP-D3(BJ)": 0.76, "CCSD(T)": -0.09}, {"member": "e⁻ + CoMe(CO)3 → CoMe(CO)2⁻ + CO", "note": "ωB97M-V is 0.36 eV from CCSD(T) for this value, so the main value is unsure. CCSD(T) is unsure, since its triples move it by 0.60 eV for this value. Its own record has more doubts.", "ωB97M-V": -0.31, "PBE0-D3(BJ)": -0.23, "r²SCAN-D4": -0.06, "B2GP-PLYP-D3(BJ)": 1.27, "CCSD(T)": 0.05}, {"member": "e⁻ + RhMe(CO)3 → RhMe(CO)2⁻ + CO", "ωB97M-V": 0.18, "PBE0-D3(BJ)": 0.2, "r²SCAN-D4": 0.11, "B2GP-PLYP-D3(BJ)": 0.05, "CCSD(T)": 0.06}, {"member": "e⁻ + IrMe(CO)3 → IrMe(CO)2⁻ + CO", "ωB97M-V": 0.25, "PBE0-D3(BJ)": 0.31, "r²SCAN-D4": 0.23, "B2GP-PLYP-D3(BJ)": 0.18, "CCSD(T)": 0.1}], "agreement": {"margin": 0.05, "all methods": {"on_each_member's_sign": {"agree": 1, "disagree": 3, "too_close_to_tell": 1}, "on_each_pair's_order": {"agree": 0, "disagree": 9, "too_close_to_tell": 1}}, "PBE0-D3(BJ) against ωB97M-V": {"on_each_member's_sign": {"agree": 4, "disagree": 0, "too_close_to_tell": 1}, "on_each_pair's_order": {"agree": 8, "disagree": 1, "too_close_to_tell": 1}, "mean_difference": 0.084, "mean_absolute_difference_as_percent_of_the_mean_size": 30.4, "mean_absolute_difference_in_changes_between_members_as_percent_of_their_mean_size": 22.4}, "r²SCAN-D4 against ωB97M-V": {"on_each_member's_sign": {"agree": 3, "disagree": 0, "too_close_to_tell": 2}, "on_each_pair's_order": {"agree": 7, "disagree": 3}, "mean_difference": 0.246, "mean_absolute_difference_as_percent_of_the_mean_size": 102.2, "mean_absolute_difference_in_changes_between_members_as_percent_of_their_mean_size": 85.2}, "B2GP-PLYP-D3(BJ) against ωB97M-V": {"on_each_member's_sign": {"agree": 1, "disagree": 2, "too_close_to_tell": 2}, "on_each_pair's_order": {"agree": 3, "disagree": 7}, "mean_difference": 0.57, "mean_absolute_difference_as_percent_of_the_mean_size": 235.5, "mean_absolute_difference_in_changes_between_members_as_percent_of_their_mean_size": 218.4}, "CCSD(T) against ωB97M-V": {"on_each_member's_sign": {"agree": 3, "disagree": 0, "too_close_to_tell": 2}, "on_each_pair's_order": {"agree": 5, "disagree": 1, "too_close_to_tell": 4}, "mean_difference": 0.094, "mean_absolute_difference_as_percent_of_the_mean_size": 94.9, "mean_absolute_difference_in_changes_between_members_as_percent_of_their_mean_size": 83.9}}}]}